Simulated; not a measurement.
{"formula": "C6H6AgLiN4", "space_group": "P2_1/c", "property": "refractive index and optical absorption", "method": {"name": "r²SCAN+rVV10 by independent particles, moved to HSE06's gap, without excitons, local fields, phonons or spin–orbit coupling", "program": "dft", "known_error": "In our tests on 54 crystals with direct gaps over 1.2 eV, it missed the refractive index measured below the gap by 3% on average, while Abbe numbers were about a quarter too high, and absorption near the edge was often only half the measured."}, "notes": ["Local fields would lower the index and the absorption most for light polarised perpendicular to its chains.", "Coordinates of k are in the reciprocal axes of the conventional cell.", "The remaining notes are on the crystal's structure and ground state.", "The gap in r²SCAN+rVV10 is typically 20 to 30% too narrow, by our tests."], "caution": "The crystal's structure or ground state is in some doubt; see the notes after the results.", "values": {"refractive_index_at_long_wavelengths": 1.64, "electronic_permittivity": 2.7, "refractive_index_at_589_nm": 1.67, "refractive_index_at_589_nm_by_polarisation": {"at 35° from c": 1.63, "at 32° from a": 1.67, "along b": 1.71}, "birefringence_at_long_wavelengths": 0.072, "birefringence_at_589_nm": 0.071, "abbe_number": 34, "onset_of_direct_absorption_at_1_per_μm_eV": 4.56, "onset_above_band_gap_eV": 0.03, "onset_of_direct_absorption_at_10_per_μm_eV": 4.6, "direct_absorption_at_589_nm_per_μm": 0, "efficiency_of_an_ideal_solar_cell_0.5_μm_thick_by_direct_absorption_percent": 0.0}, "structure": {"cell": {"a": 7.579, "b": 17.57, "c": 6.66, "beta": 93.02}, "sites": [["Li", "4e", 0.0784, 0.0824, 0.2389], ["Ag", "4e", 0.5221, 0.7168, 0.4002], ["C", "4e", 0.1085, 0.6766, 0.7928], ["C", "4e", 0.1081, 0.5948, 0.8038], ["C", "4e", 0.3048, 0.65, 0.3358], ["C", "4e", 0.3174, 0.0604, 0.866], ["C", "4e", 0.3033, 0.2032, 0.4876], ["C", "4e", 0.4218, 0.0331, 0.7068], ["N", "4e", 0.1099, 0.5294, 0.8121], ["N", "4e", 0.1722, 0.6177, 0.3064], ["N", "4e", 0.2338, 0.0823, 0.9937], ["N", "4e", 0.21, 0.1564, 0.4193], ["H", "4e", 0.111, 0.7002, 0.9441], ["H", "4e", 0.0104, 0.1963, 0.7913], ["H", "4e", 0.2246, 0.6956, 0.7162], ["H", "4e", 0.3326, 0.0114, 0.5861], ["H", "4e", 0.5093, 0.5124, 0.2627], ["H", "4e", 0.5006, 0.5798, 0.8507]], "relaxed_in": "r²SCAN+rVV10", "starting_structure": "a measured one from the Crystallography Open Database"}, "ground_state": {"method": "r²SCAN+rVV10", "program": "dft", "energy_above_hull_meV_per_atom": 265, "magnetic_order": "none"}, "notes_on_the_results": {"notes": ["Every transition is moved up by 0.99 eV, which makes the least direct gap 4.56 eV, as in HSE06. The band gap in HSE06 is 4.54 eV, and without phonons nothing is absorbed between the two.", "The transition across r²SCAN+rVV10's least direct gap, at the zone-boundary point k = (0.5, 0, 0), is allowed: its Kane energy 2|p|²/m is 1.62 eV, as a mean over polarisations. Several states lie at each end, and the Kane energy is summed over those at one end.", "Some polarisation reaches 1 per μm at 4.56 eV, and at 5.41 eV all of them do, a spread of 0.85 eV. The first polarisation lies at 7° from c and the last along b, 90° apart.", "Up to 12 eV, the mean ε₂, smoothed by 0.1 eV, has peaks of 1.1 at 4.7 eV, 0.51 at 5.9 eV, 2.2 at 7.2 eV and 4.1 at 9.3 eV.", "The onsets share the error of HSE06's gap. In our tests on crystals other than halides to which it gave 4 to 6 eV, HSE06 missed 14 measured band gaps by 0.4 eV on average, nearly always too narrow, and 28 edges of absorption by as much, either way.", "The remaining notes are on the crystal's structure and ground state.", "The crystal's relaxation moved far from the starting structure.", "Its volume ends 12% smaller and its cell's c ends 10% shorter than in the measured structure from which it began. The calculation leaves out thermal and zero-point expansion."]}, "run_times": {"this_property": ["HSE06 single point with band energies (72 atoms, 8 k-points, bands at 2 k-points): 49 s on 32 vCPUs (AMD EPYC).", "r²SCAN+rVV10 single point with independent-particle optics (72 atoms, 20 k-points, 341 bands, k·p interpolation between the k-points): 67 s on 16 vCPUs (AMD EPYC).", "r²SCAN+rVV10 single point with independent-particle optics (72 atoms, 20 k-points, 1 k-point for the optics, 117 empty bands): 44 s on 16 vCPUs (AMD EPYC).", "Together these used 56 vCPU-minutes."]}}